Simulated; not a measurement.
{"formula": "Pb2Nb2O3(SeO3)4", "space_group": "C2/c", "property": "relaxed structure and ground state", "method": {"name": "optB86b-vdW", "program": "VASP 6.6.1", "in_general": "The crystal is relaxed with density functional theory in VASP, a plane-wave PAW code, using optB86b-vdW, a nonlocal van der Waals functional, with spin. DFT starts from a learned potential's guess (PET-MAD or PET-OMat) where that lies near the starting structure, and from the starting structure too where the guess goes far. A few collinear magnetic orders are tried wherever a moment survives, and the relaxation keeps the starting symmetry unless such an order lowers it. All this is at 0 K, for perfectly ordered crystals, without zero-point energy, spin–orbit coupling or a Hubbard U. VASP gives the energies, forces and stresses, and our own optimiser moves the atoms and the cell, with the stress corrected for the finite cutoff.", "caveats": ["Spin–orbit coupling, which is left out, may narrow this gap. In our tests on 186 insulators with lead, pooled over methods from PBE and r²SCAN to hybrids and G₀W₀, it took 0.3 eV off the gap in the median, and up to 1.4."]}, "values": {"volume_Å3_per_atom": 15.64, "density_g_per_cm3": 5.34, "formation_energy_eV_per_atom": -1.564, "band_gap_eV": 2.71, "least_direct_gap_eV": 2.71, "magnetic_order": "none"}, "structure": {"cell": {"a": 26.694, "b": 7.027, "c": 7.691, "beta": 94.01}, "sites": [["Pb", "8f", 0.2029, 0.1147, 0.3107], ["Nb", "8f", 0.0712, 0.4915, 0.2374], ["Se", "8f", 0.0785, 0.0682, 0.5129], ["Se", "8f", 0.1881, 0.3901, 0.9386], ["O", "4e", 0, 0.4932, 0.25], ["O", "8f", 0.0734, 0.2262, 0.6898], ["O", "8f", 0.0752, 0.2185, 0.3302], ["O", "8f", 0.0759, 0.4271, 0.0101], ["O", "8f", 0.1402, 0.0126, 0.5301], ["O", "8f", 0.1488, 0.4938, 0.2793], ["O", "8f", 0.2178, 0.2321, 0.8122], ["O", "8f", 0.2336, 0.4348, 0.4535]], "relaxed_in": "optB86b-vdW", "starting_structure": "a measured one from the Crystallography Open Database", "before_relaxation": {"space_group": "C2/c", "cell": {"a": 26.493, "b": 7.001, "c": 7.686, "beta": 94.5}, "sites": [["Pb", "8f", 0.2024, 0.1119, 0.3125], ["Nb", "8f", 0.071, 0.4913, 0.2371], ["Se", "8f", 0.0787, 0.0733, 0.5139], ["Se", "8f", 0.1888, 0.391, 0.938], ["O", "4e", 0, 0.4969, 0.25], ["O", "8f", 0.074, 0.2281, 0.6875], ["O", "8f", 0.0751, 0.2215, 0.3364], ["O", "8f", 0.0747, 0.4265, 0.0152], ["O", "8f", 0.1396, 0.0171, 0.532], ["O", "8f", 0.1481, 0.4935, 0.2856], ["O", "8f", 0.2171, 0.2339, 0.8131], ["O", "8f", 0.2345, 0.4374, 0.4517]]}}, "measured": ["Measured at an unlisted temperature: a = 26.493 Å, b = 7.001 Å, c = 7.686 Å and β = 94.50° (Li et al., Inorganic Chemistry, 2010; COD 4315915). The relaxed volume is 1.3% larger. In the measured cell, the relaxed fractional coordinates put every atom within 0.06 Å of its measured place."], "notes_on_the_results": {"notes": ["Relaxed Pb₂Nb₂O₃(SeO₃)₄: space group C2/c, 46 atoms in the primitive cell, 15.64 Å³ per atom, 5.34 g/cm³", "Neighbours: Pb has 8 O at 2.42 to 3.03 Å [1 more O at 3.50 Å]. Nb has 6 O at 1.82 to 2.17 Å [NbO₆ octahedron, uneven bonds, angles 82 to 101°]. Se1 and Se2 have 3 O at 1.69 to 1.77 Å [SeO₃ trigonal pyramid]. O1 has 2 Nb at 1.91 Å (179° apart). O2, O3 and O6 have 1 Se at 1.76 to 1.77 Å and 1 Nb at 2.02 to 2.07 Å (Se–O–Nb 131 to 147°). O4 has 2 Nb at 1.82 and 2.17 Å (149° apart). O5 and O7 have 1 Se at 1.69 to 1.71 Å and 2 Pb at 2.47 to 2.78 Å. O8 has 1 Se at 1.73 Å and 3 Pb (1 at 2.42, 1 at 2.61 and 1 at 3.01 Å). The shortest Nb–Nb distance is 3.82 Å.", "Formation energy: −1.564 eV per atom, from fcc Pb (space group Fm-3m), bcc Nb (space group Im-3m), trigonal Se (space group P3_121) and O₂ molecules.", "Magnetism: no moments survive from a start with parallel spins.", "Band gap (optB86b-vdW): 2.71 eV, direct, at a point near k = (0.67, 0.44, 0). The valence bands are as high at a point near k = (0.48, 0.42, −0.14), to within 0.01 eV. Spin–orbit coupling, which is left out, may narrow this gap. In our tests on 186 insulators with lead, pooled over methods from PBE and r²SCAN to hybrids and G₀W₀, it took 0.3 eV off the gap in the median, and up to 1.4. Here k is in the reciprocal axes of the conventional cell."]}, "run_times": {"this_calculation": ["The learned potential PET-MAD, first guess at the structure, which DFT may not use (46 atoms): 17 s on 4 vCPUs (AMD EPYC).", "VASP, optB86b-vdW single point, 2 runs (46 atoms): 4.2 min (9 k-points, spin-polarised, light settings) and 11 min (36 k-points) on 32 vCPUs.", "The learned potential PET-OMat, finite-difference Hessian to precondition DFT's relaxation (46 atoms): 14 s on 4 vCPUs (Intel Xeon).", "VASP, optB86b-vdW relaxation (46 atoms, 9 k-points, 5 steps): 22 min on 32 vCPUs (AMD EPYC).", "VASP, optB86b-vdW single point with band energies (46 atoms, 15 k-points, bands at 104 k-points): 55 min on 32 vCPUs (AMD EPYC).", "Together these used 49 vCPU-hours."]}}